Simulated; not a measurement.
{"formula": "HfNbTe4", "space_group": "P-3m1", "property": "relaxed structure and formation energy", "method": {"name": "r²SCAN+rVV10", "program": "dft", "known_error": "On layered crystals in our tests, it missed measured formation enthalpies by 0.08 eV per atom and volumes by 1.9% on average. Its competing phases and elements may have used any of our builds. Put on one zero, their energies agreed within 0.13 meV per atom in nine of ten, but about one magnetic run in fifty ended in another state."}, "notes": ["A learned potential took the relaxation's first steps, and DFT finished it. No distortion of lower symmetry was looked for, except any that an order of spins or orbitals brings, so the crystal may be unstable against one.", "The values with spin–orbit coupling rest on a further run, with no atom moved and the spins started along c. All the others leave it out.", "The hull is built from a list of measured and predicted phases of these elements, in the same method. Most of those were relaxed by a learned potential and then loosely by DFT, which in a few left the potential's cell as it was.", "In our tests the cohesive energies of 22 transition metals missed by 0.4 eV per atom on average, and a compound carries its elements' errors in proportion.", "The states at the Fermi level are averaged over about 0.1 eV.", "A label such as Te1 counts that element's sites, in the structure's order.", "Through its 6 Te, Hf shares edges with 6 Hf. Through its 6 Te, Nb shares edges with 6 Nb.", "The formation energy is relative to hcp Hf, bcc Nb and trigonal Te.", "Our list of phases has no other structure of this formula, so none was compared."], "caution": "Some of these results are doubtful; see the notes after them.", "values": {"formation_energy_eV_per_atom": -0.722, "energy_above_hull_meV_per_atom": 41, "cohesive_energy_eV_per_atom": 4.63, "band_gap_eV": 0.0, "states_at_fermi_level_per_eV_per_atom": 0.38, "unenhanced_sommerfeld_coefficient_mJ_per_K2_per_mol_of_atoms": 0.89, "density_g_per_cm3": 7.5, "volume_Å3_per_atom": 28.86, "magnetic_order": "ferromagnetic", "kind_of_order_is_decided_in_this_method": false, "net_moment_μB_per_formula_unit": 0.52, "formation_energy_with_spin_orbit_eV_per_atom": -0.72, "band_gap_with_spin_orbit_eV": 0.0, "states_at_fermi_level_with_spin_orbit_per_eV_per_atom": 0.4, "dimensions_of_bonding": 2, "is_polar": false, "nearest_neighbours_Å": {"Nb–Te": 2.83, "Hf–Te": 2.86}, "neighbours": {"Hf": "6 Te at 2.86 Å [HfTe₆ octahedron, angles 84 to 96°]", "Nb": "6 Te at 2.83 Å [NbTe₆ octahedron, angles 85 to 95°]", "Te1": "3 Hf at 2.86 Å", "Te2": "3 Nb at 2.83 Å"}, "shortest_distances_of_other_pairs_Å": {"Hf–Hf": 3.84, "Nb–Nb": 3.84}, "lowest_mixture_of_other_formulas": [{"formula": "HfTe2", "space_group": "P-3m1", "share_of_atoms": 0.5, "formation_energy_eV_per_atom": -0.981, "structure_is_from": "the Materials Project"}, {"formula": "NbTe2", "space_group": "C2/m", "share_of_atoms": 0.5, "formation_energy_eV_per_atom": -0.547, "structure_is_from": "the Materials Project"}], "energy_above_that_mixture_meV_per_atom": 41}, "structure": {"cell": {"a": 3.835, "c": 13.593}, "sites": [["Hf", "1a", 0, 0, 0], ["Nb", "1b", 0, 0, 0.5], ["Te", "2d", "1/3", "2/3", 0.1329], ["Te", "2d", "1/3", "2/3", 0.6292]], "relaxed_in": "r²SCAN+rVV10", "before_relaxation": {"source": "a calculated one, made by putting other elements into a structure from the Materials Project or the Crystallography Open Database and relaxing it with the learned potential PET-OMat", "space_group": "P-3m1", "cell": {"a": 3.826, "c": 14.284}, "sites": [["Hf", "1a", 0, 0, 0], ["Nb", "1b", 0, 0, 0.5], ["Te", "2d", "1/3", "2/3", 0.1285], ["Te", "2d", "1/3", "2/3", 0.6248]]}}, "notes_on_the_results": {"notes": ["The strongest bonds, judged by their lengths, form layers, and the shortest contact between those is Te–Te at 3.92 Å.", "The magnetic order is undecided, since the lowest states are too close to rank with confidence. DFT often gives a metal weak moments that the real one lacks, so this one's may not be real."]}, "run_times": {"relaxation_and_ground_state": ["r²SCAN+rVV10 single point, 7 runs: from 4 s (6 atoms, 225 k-points, light settings) to 1.7 min (24 atoms, 72 k-points, spin-polarised, light settings) on 4 vCPUs, summing to 2.9 min.", "r²SCAN+rVV10 single point (24 atoms, 72 k-points, spin-polarised, light settings): 4 s on one H100 GPU.", "r²SCAN+rVV10 relaxation, 2 runs (6 atoms, spin-polarised): 34 s (225 k-points, 7 steps) and 67 s (676 k-points, 6 steps) on 4 vCPUs (Intel Xeon 6975P-C).", "r²SCAN+rVV10 relaxation, 5 runs (spin-polarised): from 22 s (12 atoms, 384 k-points, 3 steps) to 72 s (24 atoms, 72 k-points, 7 steps) on 16 vCPUs (AMD EPYC), summing to 3.4 min.", "r²SCAN+rVV10 relaxation (24 atoms, 192 k-points, spin-polarised, 4 steps): 8 s on one H100 GPU.", "r²SCAN+rVV10 single point, 2 runs (12 atoms, spin-polarised, light settings): 90 s (150 k-points) and 3.6 min (144 k-points) on 4 vCPUs.", "r²SCAN+rVV10 single point with band energies (6 atoms, 768 k-points, bands at 178 k-points, spin-polarised): 24 s on 16 vCPUs (AMD EPYC).", "r²SCAN+rVV10 single point with density of states (6 atoms, 144 k-points, 1,152-point k-mesh for the density of states, spin-polarised): 16 s on 4 vCPUs (AMD EPYC 9R45).", "r²SCAN+rVV10+SOC single point with density of states (6 atoms, 144 k-points, 1,152-point k-mesh for the density of states): 32 s on one H100 GPU.", "Together these used 1.7 vCPU-hours and 44 s of an H100."]}}